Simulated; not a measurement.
{"formula": "BaSrZn2Si2", "space_group": "P-3m1", "property": "optical response and colour of a metal", "method": {"name": "r²SCAN", "program": "dft", "known_error": "In our tests on 21 metals, its reflectance near 633 nm missed the measured one by 4 percentage points in the median, but by 19 to 28 in copper, TiN and AuAl₂, and in an earlier test by 38 in VN."}, "notes": ["The spectrum is that of independent particles, without local fields or spin–orbit coupling. The free electrons' damping isn't calculated, but taken as 0.1 eV. The transitions between bands are smeared by 0.1 eV, and their lifetimes, which would smooth peaks and dips, are left out.", "A reflectance is a flat surface's at normal incidence, and the colour is that of its mirror reflection in daylight. They and ε are means over polarisations. The film is free-standing and has that mean ε, and the sunlight is AM1.5G. The sphere is far smaller than the wavelength, and a value for a range is a mean over photon energy. The dip is the lowest clear local minimum from 390 to 750 nm, and its place is only rough.", "The lowest plasmon is taken as the first energy at which ε₁ rises through zero with an ε₂ under 2, or under 5 if that zero is sharp. The strongest peak of energy loss can lie far higher. Over 8 eV ε₁ often grazes zero, so the plasmon can be many eV wide, and another zero could have counted. Its energy hasn't been tested against measurement."], "structure": {"cell": {"a": 4.313, "c": 9.431}, "sites": [["Ba", "1a", 0, 0, 0], ["Sr", "1b", 0, 0, 0.5], ["Zn", "2d", "1/3", "2/3", 0.2631], ["Si", "2d", "1/3", "2/3", 0.7392]], "relaxed_in": "r²SCAN", "starting_structure": "a calculated one from the Open Quantum Materials Database"}, "values": {"unscreened_plasma_energy_of_free_electrons_eV": 2.04, "least_unscreened_plasma_energy_over_polarisations_eV": 1.03, "polarisation_of_plasmon_and_onset": "across c", "lowest_plasmon_eV": 11.25, "interband_onset_eV": null, "reflectance_percent": {"450 nm": 33, "550 nm": 43, "633 nm": 44, "650 nm": 46}, "permittivity_at_633_nm": {"ε1": 4.5, "ε2": 15}, "dip_in_reflectance": {"wavelength_nm": 440, "reflectance_percent": 33}, "interband_ε2": {"0.5 eV": 10, "0.75 eV": 10, "1 eV": 7.0, "1.25 eV": 11, "1.5 eV": 18, "2 eV": 15, "3 eV": 10, "5 eV": 7.2}, "colour_CIELAB": {"L*": 71, "a*": 0, "b*": 10, "C*": 10}, "sunlight_absorbed_by_an_opaque_piece_percent": 58, "daylight_through_a_10_nm_film_percent": 34, "width_of_hyperbolic_range_eV": 0.0, "absorption_of_a_small_sphere_in_water_um2_per_um3": {"400 to 700 nm": 15, "700 to 1350 nm": 4.0}, "mean_interband_ε2_from_800_to_2500_nm": 11}, "ground_state": {"method": "r²SCAN", "program": "dft", "energy_above_hull_meV_per_atom": 0, "magnetic_order": "none"}, "notes_on_the_results": {"notes": ["The free electrons' plasma energy is 2.04 eV (2.4 across c and 1.0 along c). The plasmon is given for light polarised across c, where the crystal conducts best. That polarisation's ε₁ first rises through zero at 0.52 eV, but with an ε₂ of 18 that is too damped to count as a plasmon. The lowest zero that is sharp, or has little loss, is the plasmon at 11.25 eV.", "Up to 8 eV, the mean ε₂ of the transitions between bands has local peaks of 18 at 1.6 eV and 15 at 3.3 eV. For light polarised across c, the ε₂ of the transitions between bands is already over 1 at 0.3 eV, the lowest energy that is looked at, so no onset is given. A clear window, in which it stays under 1 just above the plasmon, is looked for only where the plasmon lies under 5 eV.", "At 633 nm, depending on the polarisation, it reflects 47% across c and 39% along c, a contrast of 8 points.", "Between 0.5 and 5 eV, a small sphere of it in water absorbs with its most prominent peak at 2.41 eV, where its cross-section for each volume is 19 μm² per μm³ and ε is 1.6 + 11i for the polarisation that absorbs most. By 5 eV that cross-section has risen further, to 75. The sphere's plasmon needs ε₁ near −3.5 and a small ε₂.", "From 3.38 eV to 5.29 eV, ε₁ is negative for one polarisation and positive for another, and that is the widest of several such stretches. But to count as hyperbolic it has to be larger in size than ε₂ in both, and no such range is 0.05 eV wide. Within that stretch it comes nearest at 4.40 eV, where ε is −4.1 + 7.8i across c and 5.3 + 9.8i along c."]}, "run_times": {"this_property": ["r²SCAN single point with independent-particle optics (6 atoms, 500 k-points, 53 empty bands, k·p interpolation between the k-points): 8.7 min on 4 vCPUs (AMD EPYC)."]}}